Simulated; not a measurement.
{"formula": "Ag2HgSnSe2S2", "space_group": "C2", "property": "electric field gradients and quadrupole couplings", "method": {"name": "r²SCAN+rVV10", "program": "dft", "known_error": "These runs use's own PAW data, which differ from the ground state's."}, "notes": ["The gradients are for atoms at rest. Vzz is the tensor's principal value of largest size. A coupling is the size of eQVzz/h, for the isotope's tabulated quadrupole moment Q (Stone, IAEA, INDC(NDS)-0833, 2021).", "Spin–orbit coupling is left out, which can move the gradients at and beside Hg and Sn. In our tests it moved some heavy elements' by next to nothing, and Bi's in Bi₂Se₃ by over half.", "We haven't compared a gradient at Hg with measurement, so the known error doesn't cover it.", "The remaining notes are on the crystal's structure and ground state.", "The ground state's two gaps alone don't show whether spin–orbit coupling has inverted the bands.", "r²SCAN+rVV10 puts Cu's and Ag's filled d levels too high, so such a compound's gap is typically 0.6 to 1.1 eV too narrow, and can close."], "caution": "Some of these results are doubtful; see the notes after them.", "values": {"sites": {"Ag": {"Vzz_1e21_V_per_m2": -6.4, "asymmetry": 0.67}, "Hg": {"Vzz_1e21_V_per_m2": 14.1, "asymmetry": 0.68, "Vzz_axis": "at 42° to its shortest bond (to S)", "isotope": "201Hg", "quadrupole_coupling_size_MHz": 132, "highest_NQR_line_MHz": 70.8}, "Sn": {"Vzz_1e21_V_per_m2": -1.8, "asymmetry": 0.36}, "Se": {"Vzz_1e21_V_per_m2": -23.7, "asymmetry": 0.94}, "S": {"Vzz_1e21_V_per_m2": 10.9, "asymmetry": 0.68, "isotope": "33S", "quadrupole_coupling_size_MHz": 18.3, "highest_NQR_line_MHz": 9.84}}}, "structure": {"cell": {"a": 13.387, "b": 5.805, "c": 5.874, "beta": 115.57}, "sites": [["Ag", "4c", 0.2461, 0, 0.2892], ["Hg", "2a", 0, 0.5574, 0], ["Sn", "2b", 0, 0.0417, 0.5], ["Se", "4c", 0.1333, 0.7854, 0.8562], ["S", "4c", 0.1157, 0.2676, 0.3624]], "relaxed_in": "r²SCAN+rVV10", "starting_structure": "a calculated one from the Open Quantum Materials Database"}, "ground_state": {"method": "r²SCAN+rVV10", "program": "dft", "energy_above_hull_meV_per_atom": 29, "magnetic_order": "none"}, "notes_on_the_results": {"notes": ["Where the asymmetry is near 1, Vzz's sign and axis say little."]}, "run_times": {"this_property": ["r²SCAN+rVV10 single point with electric field gradients (8 atoms, 200 k-points): 52 s on 4 vCPUs (Intel Xeon)."]}}